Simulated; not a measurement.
{"formula": "KP", "space_group": "P2_12_12_1", "property": "lattice thermal conductivity", "of": {"temperature_K": 600}, "method": {"name": "the phonons' Boltzmann equation with three-phonon, four-phonon and isotope scattering, and wave-like tunnelling between branches, on forces from r²SCAN+rVV10", "program": "The DFT code, phono3py 4.13 and FourPhonon 1.3, with our own scripts for the force constants", "known_error": "In our tests near 300 K, some in PBEsol, crystals that were too anharmonic for this method or had imaginary modes came out at 0.3 to 4 times the measured value."}, "notes": ["An element's sites are numbered in the order in which the structure lists them.", "Wavevectors q are in the reciprocal axes of the conventional cell.", "The remaining notes are on the crystal's structure and ground state.", "The gap in r²SCAN+rVV10 is typically 20 to 30% too narrow, by our tests."], "caution": "Some of these results are doubtful; see the notes after them.", "structure": {"cell": {"a": 6.002, "b": 6.465, "c": 11.217}, "sites": [["K", "4a", 0.0995, 0.1185, 0.4146], ["K", "4a", 0.1697, 0.3409, 0.7782], ["P", "4a", 0.0932, 0.5796, 0.5278], ["P", "4a", 0.1705, 0.186, 0.1032]], "relaxed_in": "r²SCAN+rVV10", "starting_structure": "a measured one from the Crystallography Open Database"}, "values": {"conductivity_W_per_m_K": null}, "ground_state": {"method": "r²SCAN+rVV10", "program": "dft", "energy_above_hull_meV_per_atom": 0, "magnetic_order": "none"}, "notes_on_the_results": {"notes": ["The conductivity isn't settled, since in displacements as large as thermal motion's at 600 K the cubic forces are 37.0% of the harmonic ones, and we trust force constants of the lattice at rest only up to 30%. Its phonons' widths are on average 7.0% of their frequencies. The fitted force constants give no imaginary phonon.", "The solution itself came to 0.69 W/(m K), as a mean over directions. That and the figures below may be far off, and count as no values. In our tests, crystals that were too anharmonic mostly came out at 0.4 to 0.9 times their measured conductivities, but CuI at 4 times. The force constants were fitted to the forces in 86 randomly displaced supercells, with Born charges found by perturbation theory with r²SCAN.", "By direction, the solution came to 1.00 W/(m K) along a, 0.53 along b and 0.55 along c.", "The heat capacity is 1.49 MJ/(m³ K). In displacements as large as classical thermal motion's, the cubic forces are 37% of the harmonic ones. The strongest bonds set that figure, which says little of a loosely held atom. Over all the modes, most of which carry little heat, the phonons' widths are on average 7.0% of their frequencies. Four-phonon collisions make 16% of the scattering of those that carry the heat.", "Half of the heat is carried by phonons below 44 cm⁻¹, and nine tenths below 149, in a spectrum that reaches 377 and whose widest gap runs from 279 to 333. Half is carried by free paths of over 3.4 nm, in modes that hold 1.7% of the heat capacity. Half is carried by phonons that are faster than 1.8 km/s, and half by those that live longer than 1.8 ps. These medians follow whichever modes still carry the heat, so more scattering can raise them.", "By frequency, in steps of 50 cm⁻¹ from zero, the shares of the heat are 54, 27, 9, 3, 2 and 4%, with 1% above 300. By branch, counted from the lowest at each wavevector, the first 6 carry 16, 22, 21, 6, 5 and 4%, and the other 42 together 26%.", "These are the 8 modes with the largest shares of the heat on this mesh of 495 wavevectors, each with its number of equivalent wavevectors, its frequency, speed and lifetime, and their joint share: branch 3 at q = (0, 1/9, 0), ×2, 24 cm⁻¹, 4.1 km/s, 11 ps, 3.1%; branch 3 at q = (1/11, 0, 0), ×2, 25 cm⁻¹, 4.8 km/s, 8.7 ps, 2.8%; branch 2 at q = (1/11, 0, 0), ×2, 15 cm⁻¹, 2.9 km/s, 21 ps, 2.5%; branch 2 at q = (1/11, 1/9, 1/5), ×8, 25 cm⁻¹, 2.6 km/s, 6.3 ps, 2.1%; branch 3 at q = (0, 0, 1/5), ×2, 24 cm⁻¹, 3.7 km/s, 8.3 ps, 2.0%; branch 2 at q = (0, 0, 1/5), ×2, 18 cm⁻¹, 3.0 km/s, 13 ps, 2.0%; branch 2 at q = (1/11, 1/9, 0), ×4, 20 cm⁻¹, 2.5 km/s, 9.7 ps, 1.7%; branch 2 at q = (0, 1/9, 1/5), ×4, 21 cm⁻¹, 2.5 km/s, 9.7 ps, 1.7%. The modes nearest Γ also stand for the longer waves that the mesh misses, so their shares, and those of the lowest frequencies, depend on the mesh. The four-phonon rates are sampled at random, so the lifetime and share of a mode that is scattered mostly that way can be far off.", "It would be 13% higher without four-phonon scattering, the same with one isotope of each element, and 1% lower by relaxation times, which treat every collision as resisting the flow. Tunnelling between modes gives 35% of it, or 0.25 W/(m K), which is left out of the shares of the heat above. Our own correction for the longest sound waves, which phono3py's mesh samples poorly, gives 8% of the conductivity. In grains of 100 nm, whose walls scatter every phonon, it is 0.65 W/(m K), or 94% as much. That includes 0.25 W/(m K) of tunnelling, which was calculated again with the walls' scattering added to the modes' widths. Of the heat in those grains, tunnelling aside, half is carried below 50 cm⁻¹ and nine tenths below 169, and the lowest three branches carry 55%. With tunnelling, the conductivity within such a grain is 0.95 W/(m K) along a, 0.49 along b and 0.50 along c. Tunnelling isn't calculated again for the mean values without four-phonon scattering and with one isotope of each element, but is held at 0.25 W/(m K).", "By the fitted force constants, the lowest optical mode at Γ is 41 cm⁻¹, moving the atoms mostly along b, with 54% of its kinetic energy on K (35% on K1 and 20% on K2) and 46% on P (24% on P2 and 22% on P1); and the lowest mode of the waves that double the cell, at q = (0, 0, 1/2), is 27 cm⁻¹, moving the atoms mostly along b, with 58% of its kinetic energy on K (29% on K1 and 28% on K2) and 42% on P (21% on P2 and 21% on P1). Under 40 cm⁻¹ the fit can be off by tens of cm⁻¹, and can hide a weak instability. A mode can be low because its atoms are heavy, so these shares needn't show which atom is held most loosely.", "At 600 K its phonons are strongly damped. Heat then also shifts their frequencies, which is left out, and can change the value by a third or more.", "A separate calculation of its harmonic spectrum, by frozen waves, found no imaginary mode at its own wavevectors.", "The remaining notes are on the crystal's structure and ground state.", "Only estimates put some other structures of this formula higher, so one may still be lower. They rest partly on stored DFT results in the DFT code's r²SCAN, shifted by a fit to the scale of the DFT code's r²SCAN+rVV10, and partly on a structure that a learned potential relaxed, and DFT didn't."]}, "run_times": {"this_property": ["Drawing of randomly displaced supercells: 2 s on 4 vCPUs (AMD EPYC).", "r²SCAN+rVV10 single point, 90 runs: from 8 s (64 atoms, 4 k-points) to 30 s (80 atoms, 2×2×2 k-mesh) on 16 vCPUs (AMD EPYC), summing to 23 min.", "r²SCAN DFPT permittivity and Born charges with their ground state (16 atoms, 75 k-points, further k-points of its own for the field's response): 45 s on 16 vCPUs (AMD EPYC).", "phono3py and FourPhonon, phonon Boltzmann transport with three-phonon scattering and randomly sampled four-phonon processes, after a fit of force constants to given forces (16 atoms, 495 three-phonon q-points): 4.4 min on 16 vCPUs (AMD EPYC).", "Together these used 7.4 vCPU-hours."]}}